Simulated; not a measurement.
{"formula": "Ho11In6Ge4", "space_group": "I4/mmm", "property": "orbital make-up of the electronic states", "method": {"name": "r²SCAN, with Löwdin's projections of the states", "program": "our DFT code", "known_error": "In our tests on 61 crystals, our DFT code and VASP agreed within 0.05 eV on a centre and 1 point on a share nine times in ten, but another choice of orbitals often changes a share by 10 to 60% of itself, and typically moves a centre by 0.1 eV, or by 0.3 for an early metal's d and 0.7 for a metal's p."}, "notes": ["Our DFT code projects the states on free atoms' orbitals, made orthogonal by Löwdin's method, and our own script averages over energy, so counts and shares are approximate.", "A shell's centre is the mean energy of the middle 80% of its filled states, over all its element's atoms, and its marks are the means around their 10% and 90% points. Its count includes its share of the bonds, so a formally empty shell has one too.", "Energies are from the Fermi level, and states are counted down to −17 eV. A shell may have gaps between its marks, so its centre is a mean and needn't be a level. Weight in a distant band can pull a mark far out, and the centre too.", "Densities of states are of both spins, and are converged to about 5%, except beside narrow peaks and in dips. Those at the Fermi level are averaged over about 0.1 eV, so beside a steep edge they take in its tail.", "The rest of the states lies in shells that aren't named, such as most elements' outer s, or in no orbital, as between the atoms. Most metals' empty p shells aren't projected on, so their neighbours' counts and shares take in part of that weight.", "The d shell of Ho is wide enough to take in part of the neighbours' states, so its weight in the filled states and at the Fermi level can be too high.", "These states are calculated without spin–orbit coupling, which would split In 5p.", "The remaining notes are on the crystal's structure and ground state.", "Ho is calculated as trivalent, with its 4f electrons held in the core, so their moment and levels are left out. Its PAW file is pslibrary's, regenerated with an added f projector that was set by agreement with VASP."], "values": {"filled_shells": {"Ho 5d": {"electrons_per_atom": 2.0, "centre_eV": -1.83, "lower_mark_eV": -6.2, "upper_mark_eV": -0.3}, "In 5s": {"electrons_per_atom": 1.1, "centre_eV": -5.57, "lower_mark_eV": -7.6, "upper_mark_eV": -2.2}, "In 5p": {"electrons_per_atom": 2.4, "centre_eV": -1.99, "lower_mark_eV": -5.7, "upper_mark_eV": -0.3}, "Ge 4s": {"electrons_per_atom": 1.3, "centre_eV": -8.27, "lower_mark_eV": -9.0, "upper_mark_eV": -6.5}, "Ge 4p": {"electrons_per_atom": 3.2, "centre_eV": -2.01, "lower_mark_eV": -3.5, "upper_mark_eV": -0.8}}, "states_at_the_fermi_level_per_eV_per_atom": 0.39, "mean_states_per_eV_per_atom_in_ranges_from_the_fermi_level": {"−1.5 to 0 eV": 0.75, "−0.3 to 0 eV": 0.59, "0 to 0.3 eV": 0.34, "0 to 1.5 eV": 0.54}, "shares_at_the_fermi_level_percent": {"Ho 5d": 60, "In 5p": 28, "Ge 4p": 6, "In 5s": 1, "the rest": 3}, "states_at_the_fermi_level_per_eV_per_atom_of_its_element": {"Ho 5d": 0.44, "In 5s": 0.019, "In 5p": 0.39, "Ge 4s": 0.004, "Ge 4p": 0.13}}, "structure": {"cell": {"a": 11.408, "c": 16.15}, "sites": [["Ho", "4e", 0, 0, 0.3322], ["Ho", "8h", 0.1684, 0.1684, 0], ["Ho", "16n", 0, 0.25, 0.1873], ["Ho", "16n", 0, 0.3457, 0.399], ["In", "8h", 0.3715, 0.3715, 0], ["In", "16m", 0.2063, 0.2063, 0.3295], ["Ge", "4d", 0, 0.5, 0.25], ["Ge", "4e", 0, 0, 0.1221], ["Ge", "8i", 0.3465, 0, 0]], "relaxed_in": "r²SCAN", "starting_structure": "a calculated one from the Materials Project"}, "ground_state": {"method": "r²SCAN", "program": "our DFT code", "energy_above_hull_meV_per_atom": 0, "magnetic_order_without_4f_moments": "none"}, "notes_on_the_results": {"notes": ["Within 1.5 eV of the Fermi level the density of states, per eV and atom and averaged over about 0.1 eV, is highest (1.01) at −1.00 eV. It stays above half of that from −2.38 to −0.03 eV, which reaches beyond those 1.5 eV. Within 1.5 eV of the Fermi level it is lowest (0.29) at +0.10 eV."]}, "run_times": {"this_property": ["Our DFT code, r²SCAN single point with density of states (42 atoms, 5×5×5 k-mesh, 8×8×8 k-mesh for the density of states): 7.9 min on 16 vCPUs (Intel Xeon)."]}}